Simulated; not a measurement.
{"formula": "BaAg6Zn6", "space_group": "Immm", "property": "Bader charges", "method": {"name": "r²SCAN, with Bader's analysis of the density", "program": "our DFT code", "known_error": "In our tests on over 100 crystals, our DFT code's and VASP's mean charges of an element differed by 0.01 e in the median, and by about 0.3 e at most, in perchlorates, where our DFT code's match a calculation with all the electrons."}, "notes": ["Sites are numbered by element in the order of the structure's list, and are given only where an element's atoms differ by 0.05 e or more.", "A Bader charge is not an oxidation state: in a salt it's usually smaller, and in an alloy it also counts how the atoms share the space.", "Our own script averages the atoms' charges, and gives any maximum of the density on a bond between two like atoms of a non-metal or metalloid to those atoms.", "Electrons between the atoms, as in an electride, count as an atom's unless the density has a maximum there."], "values": {"mean_charges_e": {"Ba": 1.21, "Ag": -0.24, "Zn": 0.04}, "charges_of_unlike_sites_e": {"Ag1": -0.2, "Ag2": -0.32, "Ag3": -0.21}, "mean_basin_volumes_Å3": {"Ba": 24.2, "Ag": 19.4, "Zn": 15.4}}, "structure": {"cell": {"a": 5.163, "b": 9.453, "c": 9.553}, "sites": [["Ba", "2a", 0, 0, 0], ["Ag", "4g", 0, 0.3535, 0], ["Ag", "4h", 0, 0.2761, 0.5], ["Ag", "4i", 0, 0, 0.3505], ["Zn", "4j", 0.5, 0, 0.2408], ["Zn", "8k", 0.25, 0.25, 0.25]], "relaxed_in": "r²SCAN", "starting_structure": "a calculated one from the Alexandria database"}, "ground_state": {"method": "r²SCAN", "program": "our DFT code", "energy_above_hull_meV_per_atom": 46, "magnetic_order": "none"}, "run_times": {"this_property": ["Our DFT code, r²SCAN single point with Bader charges (13 atoms, 384 k-points): 12 s on 16 vCPUs (AMD EPYC)."]}}